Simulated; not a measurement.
{"formula": "AgInAl4Te8", "space_group": "C2", "property": "refractive index and optical absorption", "method": {"name": "r²SCAN+rVV10 by independent particles, moved to HSE06's gap, without excitons, local fields, phonons or spin–orbit coupling", "program": "dft", "known_error": "In our tests on 54 crystals with direct gaps over 1.2 eV, it missed the refractive index measured below the gap by 3% on average, while Abbe numbers were about a quarter too high, and absorption near the edge was often only half the measured."}, "notes": ["If p, d or f levels of Te form a band edge, spin–orbit coupling mixes them, which can brighten a weak or forbidden transition, though not one that parity forbids, and can shrink the spread between polarisations.", "The onsets share the error of HSE06's gap. In our tests on 80 compounds of Cu or Ag, HSE06 missed the measured gap by 0.35 eV on average, and was usually too narrow.", "The remaining notes are on the crystal's structure and ground state.", "r²SCAN+rVV10 puts Cu's and Ag's filled d levels too high, so such a compound's gap is typically 0.6 to 1.1 eV too narrow, and can close.", "With spin–orbit coupling a gap in r²SCAN+rVV10 is usually too narrow, so it needn't be nearer the real one than the gap without."], "caution": "Some of these results are doubtful; see the notes after them.", "values": {"refractive_index_at_long_wavelengths": 2.78, "electronic_permittivity": 7.74, "refractive_index_at_589_nm": 3.14, "refractive_index_at_589_nm_by_polarisation": {"at 12° from c": 3.09, "along b": 3.16, "at 12° from a": 3.16}, "birefringence_at_long_wavelengths": 0.025, "birefringence_at_589_nm": 0.068, "abbe_number": null, "onset_of_direct_absorption_at_1_per_μm_eV": 1.84, "onset_above_band_gap_eV": 0.61, "onset_of_direct_absorption_at_10_per_μm_eV": 2.83, "direct_absorption_at_589_nm_per_μm": 2.3, "efficiency_of_an_ideal_solar_cell_0.5_μm_thick_by_direct_absorption_percent": 19.1}, "structure": {"cell": {"a": 8.695, "b": 11.82, "c": 8.694, "beta": 90.23}, "sites": [["Ag", "2a", 0, 0, 0], ["In", "2b", 0, 0.5066, 0.5], ["Al", "2a", 0, 0.5156, 0], ["Al", "2b", 0, 0.9905, 0.5], ["Al", "4c", 0.2397, 0.7537, 0.2458], ["Te", "4c", 0.007, 0.3678, 0.2355], ["Te", "4c", 0.0167, 0.8642, 0.7416], ["Te", "4c", 0.2315, 0.1399, 0.4889], ["Te", "4c", 0.2447, 0.6399, 0.9903]], "relaxed_in": "r²SCAN+rVV10", "starting_structure": "a calculated one from the Materials Project"}, "ground_state": {"method": "r²SCAN+rVV10", "program": "dft", "energy_above_hull_meV_per_atom": 0, "magnetic_order": "none"}, "notes_on_the_results": {"notes": ["Every transition is moved up by 0.40 eV, which makes the least direct gap 1.23 eV, as in HSE06. That is also its band gap.", "The transition across r²SCAN+rVV10's least direct gap, at Γ, is weak: its Kane energy 2|p|²/m is 0.14 eV, as a mean over polarisations. The first transition at that point whose mean Kane energy is 1 eV or more lies 0.86 eV higher.", "Direct absorption that is under 1 per μm, but can still matter in a thick piece, begins at the least direct gap of 1.23 eV.", "Some polarisation reaches 1 per μm at 1.78 eV, and at 2.00 eV all of them do, a spread of 0.22 eV. The first polarisation lies along b and the last at 20° from c, 90° apart.", "Up to 8 eV, the mean ε₂, smoothed, has a peak of 13 at 5.3 eV.", "Light of 589 nm lies above the direct gap, so the index there is the real part of a complex one, which we haven't tested and which can change fast with the wavelength. The mean index rises by 0.2442 from 656 to 486 nm, for an Abbe number of 8.8, which doesn't count, since the crystal absorbs at or near those wavelengths.", "Sunlight (AM1.5G) offers 38.5 mA/cm² above the band gap of 1.23 eV, of which a film 500 nm thick on a mirror, with no reflection at its front, absorbs 22.5. With only the radiative loss of a perfect absorber with that gap, a film's efficiency would be 19.1%.", "Spin–orbit coupling, which is left out, narrows the least direct gap by 0.18 eV, and may move the onsets by as much. The absorption at 589 nm could then be much stronger."]}, "run_times": {"this_property": ["HSE06 single point with band energies (14 atoms, 45 k-points, bands at 6 k-points): 81 s on 32 vCPUs (AMD EPYC).", "HSE06 single point (14 atoms, 45 k-points): 2.2 min on 32 vCPUs (AMD EPYC).", "r²SCAN+rVV10 single point with independent-particle optics, 2 runs (14 atoms, 64 k-points): 26 s (1 k-point for the optics, 23 empty bands) and 11 min (78 empty bands) on 16 vCPUs (AMD EPYC).", "Together these used 4.9 vCPU-hours."]}}